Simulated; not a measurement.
{"series": "Knocking atoms off bare AlN(10-10), along the normal", "what_changes": "the kicked atoms", "about": "These values are gathered from the members' own records, and the series may have further members that aren't given here. A pair of members is compared in the methods that have both. The methods disagree on it if two put it in opposite orders, each by more than any stated margin, and it's otherwise too close to tell if one is within that margin. Signs are counted likewise. A percentage is null where the mean size is within the margin. Agreement between methods doesn't show that they're right.", "quantities": [{"quantity": "the least kick that takes it off, in eV", "methods_and_checks": ["Molecular dynamics in r²SCAN in VASP, on few k-points, with each threshold found to within 3%. Where surfaces are compared, each has one site, chosen for its few bonds to the host, and beside a foreign atom if any is. It needn't be the easiest site. A group's atoms all get the same velocity, and the threshold for a recoil of just one of them could be quite different. A sample was searched again in other functionals. Three thresholds in r²SCAN were checked against electron-beam damage. A threshold's largest part is the energy to free an atom, which was checked by 24 elements' cohesive energies, without zero-point or spin–orbit terms. In r²SCAN those are a mean of 0.36 eV (6%) off, and the differences between elements 0.51 eV (25%), of which 94% have the right sign. The three thresholds meet the marks that were set beforehand, and those differences miss theirs, of 20%. Neither check has a surface of this sort, so it's unchecked."], "members": [{"member": "Al from atom 75, with 4 bonds to N", "r²SCAN": 17.1}, {"member": "Al from atom 84, with 3 bonds to N", "r²SCAN": 13.7}, {"member": "N from atom 78, with 4 bonds to Al", "r²SCAN": 12.2, "PBEsol": 12.2, "RPBE": 11.4}, {"member": "N from atom 90, with 3 bonds to Al", "note": "After a weaker kick it comes back while moving fast sideways, and might then bounce off.", "r²SCAN": 10.8}]}, {"quantity": "the frozen removal energy, in eV", "methods_and_checks": ["In VASP, on few k-points. The energy to take the kicked atoms far away with every atom frozen, theirs and the slab's, as single points on the r²SCAN structure. The slab and the free atoms are each neutral, and each the lowest that a few starting spins led to. The other methods start from r²SCAN's electronic states, and only rVV10 has long-range dispersion. Nothing relaxes, so it's more than a desorption energy. It can't be measured."], "members": [{"member": "Al from atom 75, with 4 bonds to N", "r²SCAN": 13.87, "r²SCAN+rVV10": 14.04, "PBEsol": 14.04, "RPBE": 12.57, "HSE06": 13.95}, {"member": "Al from atom 84, with 3 bonds to N", "r²SCAN": 11.73, "r²SCAN+rVV10": 11.9, "PBEsol": 11.94, "RPBE": 10.6, "HSE06": 11.79}, {"member": "N from atom 78, with 4 bonds to Al", "r²SCAN": 10.15, "r²SCAN+rVV10": 10.24, "PBEsol": 10.34, "RPBE": 9.38, "HSE06": 10.02}, {"member": "N from atom 90, with 3 bonds to Al", "r²SCAN": 8.98, "r²SCAN+rVV10": 9.05, "PBEsol": 9.28, "RPBE": 8.42, "HSE06": 8.84}], "agreement": {"margin": 0.1, "all methods": {"on_each_member's_sign": {"agree": 4, "disagree": 0}, "on_each_pair's_order": {"agree": 6, "disagree": 0}}, "r²SCAN+rVV10 against r²SCAN": {"on_each_member's_sign": {"agree": 4, "disagree": 0}, "on_each_pair's_order": {"agree": 6, "disagree": 0}, "mean_difference": 0.125, "mean_absolute_difference_as_percent_of_the_mean_size": 1.1, "mean_absolute_difference_in_changes_between_members_as_percent_of_their_mean_size": 2.3}, "PBEsol against r²SCAN": {"on_each_member's_sign": {"agree": 4, "disagree": 0}, "on_each_pair's_order": {"agree": 6, "disagree": 0}, "mean_difference": 0.217, "mean_absolute_difference_as_percent_of_the_mean_size": 1.9, "mean_absolute_difference_in_changes_between_members_as_percent_of_their_mean_size": 2.5}, "RPBE against r²SCAN": {"on_each_member's_sign": {"agree": 4, "disagree": 0}, "on_each_pair's_order": {"agree": 6, "disagree": 0}, "mean_difference": -0.94, "mean_absolute_difference_as_percent_of_the_mean_size": 8.4, "mean_absolute_difference_in_changes_between_members_as_percent_of_their_mean_size": 15.9}, "HSE06 against r²SCAN": {"on_each_member's_sign": {"agree": 4, "disagree": 0}, "on_each_pair's_order": {"agree": 6, "disagree": 0}, "mean_difference": -0.0325, "mean_absolute_difference_as_percent_of_the_mean_size": 0.9, "mean_absolute_difference_in_changes_between_members_as_percent_of_their_mean_size": 5.2}}}]}